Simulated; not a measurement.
{"formula": "LaNiPdGa", "space_group": "P-6m2", "property": "orbital make-up of the electronic states", "method": {"name": "r²SCAN, with Löwdin's projections of the states", "program": "our DFT code", "known_error": "In our tests on 61 crystals, our DFT code and VASP agreed within 0.05 eV on a centre and 1 point on a share nine times in ten, but another choice of orbitals often changes a share by 10 to 60% of itself, and typically moves a centre by 0.1 eV, or by 0.3 for an early metal's d and 0.7 for a metal's p."}, "notes": ["Our DFT code projects the states on free atoms' orbitals, made orthogonal by Löwdin's method, and our own script averages over energy, so counts and shares are approximate.", "A shell's centre is the mean energy of the middle 80% of its filled states, over all its element's atoms, and its marks are the means around their 10% and 90% points. Its count includes its share of the bonds, so a formally empty shell has one too.", "Energies are from the Fermi level, and states are counted down to −12 eV, or −17 for La 5d, Ga 4s and Ga 4p. A shell may have gaps between its marks, so its centre is a mean and needn't be a level. Weight in a distant band can pull a mark far out, and the centre too.", "Densities of states are of both spins, and are converged to about 5%, except beside narrow peaks and in dips. Those at the Fermi level are averaged over about 0.1 eV, so beside a steep edge they take in its tail.", "The rest of the states lies in shells that aren't named, such as most elements' outer s, or in no orbital, as between the atoms. Most metals' empty p shells aren't projected on, so their neighbours' counts and shares take in part of that weight.", "The d shell of La is wide enough to take in part of the neighbours' states, so its weight in the filled states and at the Fermi level can be too high.", "The f shell of La is empty in the free atom, so its count is mixed in from other states, and its weight in the filled states and at the Fermi level depends much on the projection."], "values": {"filled_shells": {"La 5d": {"electrons_per_atom": 2.1, "centre_eV": -2.47, "lower_mark_eV": -6.0, "upper_mark_eV": -0.4}, "La 4f": {"electrons_per_atom": 0.2, "centre_eV": -1.99, "lower_mark_eV": -4.3, "upper_mark_eV": -0.3}, "Ni 3d": {"electrons_per_atom": 8.9, "centre_eV": -1.74, "lower_mark_eV": -3.1, "upper_mark_eV": -1.1}, "Pd 4d": {"electrons_per_atom": 9.2, "centre_eV": -3.63, "lower_mark_eV": -4.8, "upper_mark_eV": -2.0}, "Ga 4s": {"electrons_per_atom": 1.2, "centre_eV": -6.98, "lower_mark_eV": -8.1, "upper_mark_eV": -2.4}, "Ga 4p": {"electrons_per_atom": 2.3, "centre_eV": -2.82, "lower_mark_eV": -5.0, "upper_mark_eV": -0.5}}, "states_at_the_fermi_level_per_eV_per_atom": 0.6, "mean_states_per_eV_per_atom_in_ranges_from_the_fermi_level": {"−1.5 to 0 eV": 0.96, "−0.3 to 0 eV": 0.49, "0 to 0.3 eV": 0.69, "0 to 1.5 eV": 0.64}, "shares_at_the_fermi_level_percent": {"La 5d": 27, "Ga 4p": 26, "Ni 3d": 20, "Pd 4d": 8, "La 4f": 4, "Ga 4s": 2, "the rest": 14}, "states_at_the_fermi_level_per_eV_per_atom_of_its_element": {"La 5d": 0.64, "La 4f": 0.095, "Ni 3d": 0.47, "Pd 4d": 0.18, "Ga 4s": 0.041, "Ga 4p": 0.63}}, "structure": {"cell": {"a": 4.299, "c": 9.751}, "sites": [["La", "1a", 0, 0, 0], ["La", "1d", "1/3", "2/3", 0.5], ["Ni", "2g", 0, 0, 0.298], ["Pd", "2h", "1/3", "2/3", 0.1895], ["Ga", "2i", "2/3", "1/3", 0.2633]], "relaxed_in": "r²SCAN", "starting_structure": "a calculated one from the Open Quantum Materials Database"}, "ground_state": {"method": "r²SCAN", "program": "our DFT code", "energy_above_hull_meV_per_atom": 52, "magnetic_order": "none"}, "notes_on_the_results": {"notes": ["Within 1.5 eV of the Fermi level the density of states, per eV and atom and averaged over about 0.1 eV, is highest (3.64) at −1.45 eV. It stays above half of that from −1.63 to −1.32 eV, which reaches beyond those 1.5 eV. Within 1.5 eV of the Fermi level it is lowest (0.26) at +1.35 eV."]}, "run_times": {"this_property": ["Our DFT code, r²SCAN single point with density of states (8 atoms, 400 k-points, 2,268-point k-mesh for the density of states): 2.8 min on 4 vCPUs (Intel Xeon)."]}}